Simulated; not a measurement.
{"material": "Sc₃Si₅ on 3C-SiC(001)", "family": "contacts to silicon carbide", "design": {"semiconductor": "3C-SiC", "face": "(001)", "contact": "Sc3Si5"}, "name": "Sc₃Si₅ on 3C-SiC(001)", "semiconductor": "3C-SiC", "semiconductor_face": "(001)", "contact": "Sc3Si5", "contact_structure": "AlB₂ type with ordered vacancies", "contact_space_group": "P-62m", "spin": "none, so any magnetic order is left out", "terminating_element": null, "segregated_element": null, "method": "Periodic cells of alternating semiconductor and contact, each with two interfaces and its own orientation of the contact, which takes the strain. The learned potential PET-MAD chose each cell's endings and arrangement. Our DFT code then relaxed all but the semiconductor's middle in r²SCAN (PAW, 480 eV). A barrier joins r²SCAN's Fermi level to the bulk's HSE06 band edges through the electrostatic potential in that middle, with spin–orbit coupling in the valence edge. It and the interface energy are means of the cell's two interfaces. The interface energy is against the bulk semiconductor and the strained contact, whose strain energy is the learned potential's, at the chemical potentials given, and against the pure element for any added atoms. A relaxation has settled once its forces are under 0.12 eV/Å and the next step promises under 0.03 eV, or once they are under 0.35 eV/Å and two steps have gained under 0.03 eV.", "check_against_measurements": {"summary": "This method failed its comparison with measurements on such contacts. Against 8 published barriers of cleanly laid or reacted contacts on bare 6H-SiC, it was 0.39 eV off (root mean square), and 0.18 eV too high on average. Seven more, on oxygen-covered 3C-SiC, were 0.71 eV too low. Over all 15, the difference between two contacts was 0.51 eV off, which is worse than the 0.41 eV of predicting none, and had the right sign in only 12 of 23 pairs that differ by 0.2 eV or more. Most compounds, and interface energies, are unchecked. The calculated gaps are 0.11 to 0.14 eV under the measured ones in Hara's thesis (Kyoto University). So these values are this method's, and aren't known to be a real contact's.", "properties": {}}, "notes": ["with one cell, the barrier is that of the arrangement found, and another search could give a different one", "every interface is clean and at 0 K; the search lets the outer 3 to 4 Å of each crystal mix, which for a reactive metal can take up most or all of the contact, as that may be only 11 Å thick", "the search is short and can miss the lowest arrangement, and the barriers have no image lowering or band bending", "the k-mesh is shifted to leave out the zone's centre, so states at a band's very edge aren't sampled; a negative barrier means that the Fermi level lies in the band, and its size is rough", "VASP supplied the band edges' small steps from the k-mesh to the true extrema, and the spin–orbit shift"], "caution": "Some of these results are doubtful; see the notes after them.", "electron_barrier_eV": -0.02, "hole_barrier_eV": 2.25, "hse06_band_gap_eV": 2.22, "interface_energy_J_per_m2": 1.95, "values_are": "means over the cells", "cells_without_a_result": 0, "barrier_standard_error_eV": 0.27, "barrier_standard_error_is": "from the 0.27 eV by which such a contact's cells usually scatter", "chemical_potentials_against_the_elements_eV": {"Si": -0.36, "C": -0.36, "Sc": -1.12}, "cells": [{"contact_face": "(10-10)", "contact_strains_percent": [5.6, -2.3], "area_angstrom2": 75.8, "formula": "C80Sc29Si133", "electron_barrier_eV": -0.02, "hole_barrier_eV": 2.25, "interface_energy_J_per_m2": 1.95, "rough_electron_barriers_at_the_semiconductors_upper_and_lower_faces_from_the_field_in_its_middle_eV": [-0.22, 0.17], "k_mesh": [4, 2, 1], "largest_force_eV_per_angstrom": 0.067, "relaxation_settled": true, "thickest_mixed_layer_angstrom": 1.4, "contact_atoms": 73, "contact_atoms_over_3.6_angstrom_from_the_semiconductors": 54, "structure_from_the_learned_potential": {"lattice_angstrom": [[6.157, 0.0, 0.0], [0.0, 12.314, 0.0], [3.168, 3.033, 41.12]], "species": ["Sc", "Sc", "Sc", "Si", "Si", "Si", "Si", "Si", "Si", "Sc", "Sc", "Sc", "Sc", "Si", "Si", "Si", "Si", "Si", "Si", "Si", "Si", "Si", "Si", "Si", "C", "C", "C", "C", "C", "C", "C", "C", "Si", "Si", "Si", "Si", "Si", "Si", "Si", "Si", "C", "C", "C", "C", "C", "C", "C", "C", "Si", "Si", "Si", "Si", "Si", "Si", "Si", "Si", "C", "C", "C", "C", "C", "C", "C", "C", "Si", "Si", "Si", "Si", "Si", "Si", "Si", "Si", "C", "C", "C", "C", "C", "C", "C", "C", "Si", "Si", "Si", "Si", "Si", "Si", "Si", "Si", "C", "C", "C", "C", "C", "C", "C", "C", "Si", "Si", "Si", "Si", "Si", "Si", "Si", "Si", "C", "C", "C", "C", "C", "C", "C", "C", "Si", "Si", "Si", "Si", "Si", "Si", "Si", "Si", "C", "C", "C", "C", "C", "C", "C", "C", "Si", "Si", "Si", "Si", "Si", "Si", "Si", "Si", "C", "C", "C", "C", "C", "C", "C", "C", "Si", "Si", "Si", "Si", "Si", "Si", "Si", "Si", "C", "C", "C", "C", "C", "C", "C", "C", "Si", "Si", "Si", "Si", "Si", "Si", "Si", "Si", "C", "C", "C", "C", "C", "C", "C", "C", "Si", "Si", "Si", "Si", "Si", "Si", "Si", "Si", "Sc", "Si", "Si", "Si", "Si", "Si", "Si", "Sc", "Sc", "Sc", "Si", "Sc", "Sc", "Sc", "Si", "Si", "Si", "Si", "Si", "Sc", "Sc", "Sc", "Si", "Si", "Si", "Si", "Si", "Si", "Si", "Si", "Si", "Sc", "Sc", "Sc", "Sc", "Sc", "Sc", "Si", "Si", "Si", "Si", "Si", "Si", "Sc", "Sc", "Sc", "Si", "Si", "Si", "Si", "Si", "Si", "Si", "Si", "Si", "Sc", "Sc", "Sc"], "cartesian_positions_angstrom": [[3.098, 1.092, -14.799], [3.1, 9.255, -14.702], [3.101, 5.192, -14.696], [4.965, 3.11, -14.404], [4.982, 7.246, -14.243], [4.925, 11.334, -14.3], [1.16, 11.332, -14.183], [1.203, 3.112, -14.197], [1.223, 7.253, -14.017], [6.09, 5.087, -12.826], [6.088, 1.12, -12.84], [6.077, 9.408, -12.595], [3.08, 11.364, -12.262], [3.06, 8.363, -12.086], [3.082, 4.3, -12.089], [3.079, 1.896, -12.08], [1.352, 7.788, -10.372], [4.807, 7.781, -10.375], [1.354, 4.626, -10.377], [4.804, 4.618, -10.367], [1.351, 1.529, -10.357], [4.807, 1.528, -10.349], [1.258, 10.705, -10.307], [4.893, 10.709, -10.3], [1.524, 6.193, -9.33], [4.633, 6.191, -9.327], [1.508, 3.083, -9.286], [4.647, 3.079, -9.279], [1.521, 12.308, -9.271], [4.637, 12.307, -9.266], [4.636, 9.223, -9.178], [1.516, 9.227, -9.176], [3.078, 6.183, -8.232], [3.077, 3.082, -8.218], [3.078, 12.305, -8.2], [0.001, 6.179, -8.18], [3.076, 9.237, -8.15], [0.002, 3.082, -8.15], [0.002, 12.311, -8.141], [6.156, 9.227, -8.086], [3.078, 4.632, -7.137], [3.078, 1.544, -7.117], [3.078, 7.685, -7.086], [0.0, 4.634, -7.095], [3.077, 10.786, -7.082], [6.158, 1.546, -7.072], [6.156, 10.786, -7.047], [-0.001, 7.678, -7.048], [4.61, 4.625, -6.006], [1.547, 4.626, -6.006], [1.548, 1.544, -5.994], [4.61, 1.544, -5.995], [1.546, 7.686, -5.98], [4.61, 7.686, -5.98], [1.546, 10.782, -5.977], [4.61, 10.783, -5.978], [1.543, 0.008, -4.899], [1.543, 3.086, -4.912], [1.543, 6.151, -4.899], [1.542, 9.234, -4.901], [4.613, 0.008, -4.899], [4.614, 3.085, -4.912], [4.613, 6.15, -4.899], [4.614, 9.235, -4.901], [3.079, 9.236, -3.81], [3.079, 0.0, -3.81], [3.079, 3.079, -3.81], [3.079, 6.157, -3.81], [6.157, 9.236, -3.81], [6.157, 0.0, -3.81], [6.157, 3.079, -3.81], [0.0, 6.157, -3.81], [3.079, 10.775, -2.721], [3.079, 1.539, -2.721], [3.079, 4.618, -2.721], [3.079, 7.696, -2.721], [6.157, 10.775, -2.721], [6.157, 1.539, -2.721], [6.157, 4.618, -2.721], [0.0, 7.696, -2.721], [4.618, 7.696, -1.633], [4.618, 10.775, -1.633], [4.618, 1.539, -1.633], [4.618, 4.618, -1.633], [1.539, 7.696, -1.633], [1.539, 10.775, -1.633], [1.539, 1.539, -1.633], [1.539, 4.618, -1.633], [4.618, 9.236, -0.544], [4.618, 0.0, -0.544], [4.618, 3.079, -0.544], [4.618, 6.157, -0.544], [1.539, 9.236, -0.544], [1.539, 0.0, -0.544], [1.539, 3.079, -0.544], [1.539, 6.157, -0.544], [0.0, 6.157, 0.544], [0.0, 9.236, 0.544], [0.0, 0.0, 0.544], [0.0, 3.079, 0.544], [3.079, 6.157, 0.544], [3.079, 9.236, 0.544], [3.079, 0.0, 0.544], [3.079, 3.079, 0.544], [0.0, 7.696, 1.633], [0.0, 10.775, 1.633], [0.0, 1.539, 1.633], [0.0, 4.618, 1.633], [3.079, 7.696, 1.633], [3.079, 10.775, 1.633], [3.079, 1.539, 1.633], [3.079, 4.618, 1.633], [1.539, 4.618, 2.721], [1.539, 7.696, 2.721], [1.539, 10.775, 2.721], [1.539, 1.539, 2.721], [4.618, 4.618, 2.721], [4.618, 7.696, 2.721], [4.618, 10.775, 2.721], [4.618, 1.539, 2.721], [1.539, 6.157, 3.81], [1.539, 9.236, 3.81], [1.539, 0.0, 3.81], [1.539, 3.079, 3.81], [4.618, 6.157, 3.81], [4.618, 9.236, 3.81], [4.618, 0.0, 3.81], [4.618, 3.079, 3.81], [3.079, 3.071, 4.898], [3.079, 6.155, 4.893], [3.079, 9.239, 4.898], [3.078, -0.002, 4.895], [6.158, 3.071, 4.897], [6.158, 6.155, 4.889], [6.158, 9.24, 4.896], [0.001, -0.002, 4.895], [6.157, 4.614, 5.978], [6.157, 7.696, 5.978], [3.078, 4.613, 5.985], [3.078, 7.697, 5.985], [3.079, 10.783, 6.002], [3.079, 1.526, 6.002], [0.001, 1.525, 6.002], [6.157, 10.784, 6.002], [1.534, 4.616, 7.059], [1.534, 7.689, 7.059], [4.623, 4.616, 7.058], [4.623, 7.689, 7.058], [4.618, 1.521, 7.086], [1.541, 1.522, 7.088], [4.618, 10.785, 7.086], [1.541, 10.784, 7.087], [1.533, 6.153, 8.153], [4.624, 6.152, 8.15], [1.534, 9.236, 8.157], [1.533, 3.07, 8.157], [4.624, 3.069, 8.152], [4.624, 9.236, 8.152], [4.611, -0.004, 8.235], [1.548, 12.309, 8.238], [3.081, 6.151, 9.219], [3.083, 3.096, 9.209], [3.083, 9.207, 9.21], [-0.001, 6.151, 9.245], [6.154, 9.227, 9.234], [6.153, 3.075, 9.235], [6.156, 12.308, 9.308], [3.083, 12.308, 9.356], [3.083, 4.636, 10.296], [3.083, 7.666, 10.298], [-0.003, 7.684, 10.324], [-0.004, 4.619, 10.324], [3.084, 1.589, 10.385], [3.086, 10.713, 10.387], [6.15, 1.541, 10.416], [6.151, 10.76, 10.418], [4.605, 7.884, 11.379], [4.604, 4.415, 11.378], [1.554, 4.41, 11.359], [1.553, 7.89, 11.361], [1.568, 2.015, 11.38], [1.569, 10.286, 11.381], [4.588, 10.3, 11.441], [4.586, 1.997, 11.441], [6.157, 12.306, 12.433], [4.961, 6.15, 13.139], [1.25, 6.149, 13.088], [1.223, 2.012, 13.758], [1.219, 10.293, 13.763], [5.001, 10.289, 13.881], [5.008, 2.022, 13.878], [3.185, 8.266, 14.178], [3.188, 4.039, 14.184], [3.194, -0.002, 14.298], [1.976, 6.156, 15.479], [6.245, 3.985, 15.681], [6.244, 8.327, 15.69], [6.256, -0.005, 15.698], [2.133, 10.289, 15.908], [2.132, 2.017, 15.907], [4.401, 6.158, 15.66], [4.429, 2.015, 16.316], [4.431, 10.295, 16.328], [2.976, 8.184, 17.542], [2.983, -0.004, 17.679], [2.979, 4.132, 17.538], [0.588, 6.154, 17.484], [0.556, 10.275, 17.648], [0.55, 2.031, 17.641], [4.436, 6.156, 18.755], [4.389, 10.241, 18.957], [4.392, 2.067, 18.942], [2.095, 6.157, 19.334], [2.073, 10.244, 19.448], [2.078, 2.066, 19.432], [6.244, 8.191, 19.466], [6.242, -0.002, 19.544], [6.245, 4.12, 19.46], [3.167, 8.222, 21.088], [3.179, -0.005, 21.109], [3.165, 4.096, 21.077], [5.143, 6.159, 21.101], [5.173, 10.252, 21.226], [5.168, 2.056, 21.206], [1.307, 6.161, 21.604], [1.342, 10.266, 21.727], [1.326, 2.042, 21.693], [6.083, 8.213, 22.996], [6.078, -0.012, 23.033], [6.078, 4.114, 22.973], [3.626, 6.158, 22.942], [3.618, 10.268, 23.034], [3.609, 2.035, 23.008], [1.34, 6.16, 24.351], [1.322, 10.27, 24.507], [1.343, 2.045, 24.44], [5.175, 6.175, 24.724], [5.148, 10.257, 24.845], [5.17, 2.043, 24.762], [3.165, 8.188, 24.892], [3.173, -0.015, 24.989], [3.176, 4.124, 24.874]]}, "structure_relaxed_in_r2scan": {"lattice_angstrom": [[6.157, 0.0, 0.0], [0.0, 12.314, 0.0], [3.167, 3.051, 41.097]], "species": ["Sc", "Sc", "Sc", "Si", "Si", "Si", "Si", "Si", "Si", "Sc", "Sc", "Sc", "Sc", "Si", "Si", "Si", "Si", "Si", "Si", "Si", "Si", "Si", "Si", "Si", "C", "C", "C", "C", "C", "C", "C", "C", "Si", "Si", "Si", "Si", "Si", "Si", "Si", "Si", "C", "C", "C", "C", "C", "C", "C", "C", "Si", "Si", "Si", "Si", "Si", "Si", "Si", "Si", "C", "C", "C", "C", "C", "C", "C", "C", "Si", "Si", "Si", "Si", "Si", "Si", "Si", "Si", "C", "C", "C", "C", "C", "C", "C", "C", "Si", "Si", "Si", "Si", "Si", "Si", "Si", "Si", "C", "C", "C", "C", "C", "C", "C", "C", "Si", "Si", "Si", "Si", "Si", "Si", "Si", "Si", "C", "C", "C", "C", "C", "C", "C", "C", "Si", "Si", "Si", "Si", "Si", "Si", "Si", "Si", "C", "C", "C", "C", "C", "C", "C", "C", "Si", "Si", "Si", "Si", "Si", "Si", "Si", "Si", "C", "C", "C", "C", "C", "C", "C", "C", "Si", "Si", "Si", "Si", "Si", "Si", "Si", "Si", "C", "C", "C", "C", "C", "C", "C", "C", "Si", "Si", "Si", "Si", "Si", "Si", "Si", "Si", "C", "C", "C", "C", "C", "C", "C", "C", "Si", "Si", "Si", "Si", "Si", "Si", "Si", "Si", "Sc", "Si", "Si", "Si", "Si", "Si", "Si", "Sc", "Sc", "Sc", "Si", "Sc", "Sc", "Sc", "Si", "Si", "Si", "Si", "Si", "Sc", "Sc", "Sc", "Si", "Si", "Si", "Si", "Si", "Si", "Si", "Si", "Si", "Sc", "Sc", "Sc", "Sc", "Sc", "Sc", "Si", "Si", "Si", "Si", "Si", "Si", "Sc", "Sc", "Sc", "Si", "Si", "Si", "Si", "Si", "Si", "Si", "Si", "Si", "Sc", "Sc", "Sc"], "cartesian_positions_angstrom": [[3.114, 1.074, -14.87], [3.103, 9.251, -14.708], [3.132, 5.143, -14.769], [4.974, 3.085, -14.415], [4.977, 7.215, -14.302], [4.931, 11.323, -14.322], [1.175, 11.324, -14.205], [1.184, 3.092, -14.21], [1.198, 7.218, -14.085], [6.066, 5.06, -12.877], [6.078, 1.102, -12.887], [6.06, 9.416, -12.629], [3.086, 11.382, -12.304], [3.052, 8.523, -12.054], [3.083, 4.294, -12.123], [3.087, 1.911, -12.144], [1.382, 7.784, -10.375], [4.773, 7.781, -10.379], [1.389, 4.613, -10.378], [4.77, 4.61, -10.362], [1.374, 1.527, -10.371], [4.787, 1.527, -10.358], [1.278, 10.704, -10.347], [4.886, 10.712, -10.34], [1.527, 6.182, -9.325], [4.629, 6.183, -9.322], [1.511, 3.076, -9.279], [4.649, 3.074, -9.27], [1.518, 12.309, -9.277], [4.642, 12.309, -9.27], [4.638, 9.227, -9.185], [1.515, 9.227, -9.182], [3.077, 6.177, -8.222], [3.078, 3.075, -8.206], [3.078, 12.302, -8.209], [0.001, 6.176, -8.179], [3.077, 9.236, -8.161], [0.004, 3.075, -8.143], [0.003, 12.308, -8.148], [6.156, 9.227, -8.098], [3.078, 4.627, -7.123], [3.078, 1.538, -7.109], [3.078, 7.684, -7.084], [0.001, 4.63, -7.091], [3.078, 10.783, -7.082], [6.159, 1.54, -7.066], [6.157, 10.783, -7.048], [-0.0, 7.677, -7.047], [4.612, 4.624, -6.003], [1.546, 4.624, -6.002], [1.547, 1.54, -5.993], [4.611, 1.54, -5.994], [1.546, 7.686, -5.982], [4.61, 7.686, -5.982], [1.547, 10.781, -5.983], [4.61, 10.782, -5.983], [1.544, 0.005, -4.896], [1.543, 3.082, -4.907], [1.544, 6.151, -4.896], [1.542, 9.234, -4.899], [4.614, 0.006, -4.896], [4.614, 3.082, -4.908], [4.614, 6.15, -4.896], [4.615, 9.234, -4.9], [3.079, 9.236, -3.81], [3.079, 0.0, -3.81], [3.079, 3.079, -3.81], [3.079, 6.157, -3.81], [6.157, 9.236, -3.81], [6.157, 0.0, -3.81], [6.157, 3.079, -3.81], [0.0, 6.157, -3.81], [3.079, 10.775, -2.721], [3.079, 1.539, -2.721], [3.079, 4.618, -2.721], [3.079, 7.696, -2.721], [6.157, 10.775, -2.721], [6.157, 1.539, -2.721], [6.157, 4.618, -2.721], [0.0, 7.696, -2.721], [4.618, 7.696, -1.633], [4.618, 10.775, -1.633], [4.618, 1.539, -1.633], [4.618, 4.618, -1.633], [1.539, 7.696, -1.633], [1.539, 10.775, -1.633], [1.539, 1.539, -1.633], [1.539, 4.618, -1.633], [4.618, 9.236, -0.544], [4.618, 0.0, -0.544], [4.618, 3.079, -0.544], [4.618, 6.157, -0.544], [1.539, 9.236, -0.544], [1.539, 0.0, -0.544], [1.539, 3.079, -0.544], [1.539, 6.157, -0.544], [0.0, 6.157, 0.544], [0.0, 9.236, 0.544], [0.0, 0.0, 0.544], [0.0, 3.079, 0.544], [3.079, 6.157, 0.544], [3.079, 9.236, 0.544], [3.079, 0.0, 0.544], [3.079, 3.079, 0.544], [0.0, 7.696, 1.633], [0.0, 10.775, 1.633], [0.0, 1.539, 1.633], [0.0, 4.618, 1.633], [3.079, 7.696, 1.633], [3.079, 10.775, 1.633], [3.079, 1.539, 1.633], [3.079, 4.618, 1.633], [1.539, 4.618, 2.721], [1.539, 7.696, 2.721], [1.539, 10.775, 2.721], [1.539, 1.539, 2.721], [4.618, 4.618, 2.721], [4.618, 7.696, 2.721], [4.618, 10.775, 2.721], [4.618, 1.539, 2.721], [1.539, 6.157, 3.81], [1.539, 9.236, 3.81], [1.539, 0.0, 3.81], [1.539, 3.079, 3.81], [4.618, 6.157, 3.81], [4.618, 9.236, 3.81], [4.618, 0.0, 3.81], [4.618, 3.079, 3.81], [3.078, 3.073, 4.901], [3.079, 6.157, 4.896], [3.078, 9.241, 4.901], [3.078, -0.0, 4.898], [6.158, 3.07, 4.901], [6.158, 6.157, 4.892], [6.158, 9.243, 4.901], [0.001, -0.0, 4.899], [6.159, 4.614, 5.978], [6.159, 7.699, 5.978], [3.08, 4.615, 5.986], [3.079, 7.698, 5.985], [3.079, 10.785, 6.0], [3.079, 1.528, 6.0], [0.002, 1.525, 6.004], [6.159, 10.788, 6.004], [1.537, 4.619, 7.066], [1.536, 7.694, 7.066], [4.624, 4.619, 7.064], [4.624, 7.694, 7.063], [4.616, 1.522, 7.094], [1.544, 1.522, 7.097], [4.616, 10.79, 7.094], [1.544, 10.79, 7.097], [1.535, 6.157, 8.151], [4.628, 6.157, 8.147], [1.538, 9.239, 8.158], [1.538, 3.073, 8.158], [4.624, 3.073, 8.152], [4.624, 9.239, 8.152], [4.607, -0.001, 8.234], [1.552, 12.313, 8.241], [3.084, 6.156, 9.221], [3.086, 3.096, 9.224], [3.085, 9.215, 9.224], [0.001, 6.156, 9.252], [6.156, 9.235, 9.24], [6.157, 3.076, 9.239], [6.154, 12.313, 9.314], [3.084, 12.313, 9.383], [3.088, 4.646, 10.286], [3.087, 7.665, 10.287], [-0.0, 7.693, 10.321], [0.0, 4.618, 10.318], [3.09, 1.599, 10.414], [3.088, 10.712, 10.411], [6.154, 1.559, 10.402], [6.152, 10.752, 10.402], [4.601, 7.872, 11.392], [4.602, 4.44, 11.389], [1.566, 4.432, 11.374], [1.566, 7.879, 11.376], [1.563, 2.008, 11.432], [1.563, 10.304, 11.432], [4.595, 10.318, 11.489], [4.598, 1.999, 11.487], [6.164, 12.309, 12.426], [4.946, 6.152, 13.164], [1.231, 6.152, 13.119], [1.198, 2.035, 13.794], [1.199, 10.271, 13.797], [4.994, 10.286, 13.93], [4.99, 2.02, 13.923], [3.128, 8.298, 14.196], [3.126, 4.011, 14.199], [3.155, -0.005, 14.356], [1.969, 6.158, 15.482], [6.229, 3.974, 15.705], [6.23, 8.338, 15.718], [6.243, -0.006, 15.653], [2.114, 10.283, 15.942], [2.113, 2.025, 15.941], [4.354, 6.157, 15.695], [4.408, 2.016, 16.352], [4.412, 10.292, 16.363], [2.948, 8.19, 17.57], [2.952, -0.006, 17.665], [2.949, 4.126, 17.561], [0.636, 6.157, 17.5], [0.531, 10.288, 17.657], [0.521, 2.028, 17.645], [4.437, 6.158, 18.777], [4.385, 10.251, 18.958], [4.382, 2.06, 18.946], [2.113, 6.158, 19.371], [2.072, 10.248, 19.444], [2.069, 2.062, 19.422], [6.282, 8.183, 19.489], [6.257, 0.001, 19.536], [6.279, 4.132, 19.472], [3.196, 8.215, 21.032], [3.192, -0.001, 21.043], [3.188, 4.1, 21.024], [5.154, 6.158, 21.085], [5.182, 10.256, 21.2], [5.168, 2.055, 21.188], [1.318, 6.164, 21.628], [1.35, 10.258, 21.711], [1.338, 2.053, 21.679], [6.028, 8.2, 22.969], [6.053, -0.007, 22.995], [6.027, 4.119, 22.929], [3.655, 6.16, 22.922], [3.626, 10.271, 22.994], [3.59, 2.029, 22.965], [1.339, 6.156, 24.323], [1.329, 10.264, 24.424], [1.336, 2.04, 24.396], [5.175, 6.161, 24.704], [5.159, 10.265, 24.784], [5.162, 2.041, 24.699], [3.185, 8.193, 24.904], [3.18, -0.018, 24.988], [3.188, 4.117, 24.879]]}}], "notes_on_the_results": {"notes": ["the chemical potentials given are in the middle of the range that the two crystals allow; the search could add or remove atoms at those, as if from a reservoir, and the interface energy includes what that gained; had the two crystals been their only source, with pure elements left over, the same cells would give about 2.1 J/m², or less if those elements reacted in turn", "at electron barriers under 0.02 eV the Fermi level is inside r²SCAN's own conduction band, whose electrons may hold the barrier up"]}, "run_times": ["structure search with the learned potential PET-MAD (242 atoms): 952 s on 16 vCPUs (AMD EPYC).", "r²SCAN relaxation in our DFT code (242 atoms): 203 s on 16 vCPUs (AMD EPYC).", "r²SCAN single point in our DFT code (242 atoms): 839 s on 16 vCPUs (Intel Xeon)."]}